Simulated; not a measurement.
{"material": "amorphous Sm₀.₉Nb₀.₁O₁.₁₆N₀.₂₉ on GaN", "family": "amorphous insulators on GaN and silicon carbide", "design": {"channel": "GaN", "host": "Sm", "guest": "Nb", "share": 0.1, "nitrogen": 0.2}, "what": "one cell of amorphous Sm₀.₉Nb₀.₁O₁.₁₆N₀.₂₉", "formula": "Nb4Sm36N12O46", "method": "Quenched from the melt with the learned potential PET-MAD, which also gave the vibrations, and relaxed with its cell in r²SCAN (our DFT code). The gap with vibrations is from one snapshot, so its difference from the gap at rest is noisy. A gap is at Γ. It passes over one filled level for every 20 anions, and up to as many empty ones that are spread over fewer than ten atoms. The optical permittivity is from r²SCAN in VASP.", "check_against_measurements": {"summary": "Barriers for holes were compared with 18 photoemission values from three groups, mostly of simple oxides on GaN. A change of insulator within one group's values was 0.63 eV off, against 1.03 eV for predicting no change, but among the metal oxides alone it was hardly better than predicting no change. Barriers for electrons failed the same check (1.6 eV off, no better than no change), and oxynitrides, the interface's own dipole and the other properties are unchecked.", "properties": {"barrier for holes": {"bar": "missed, with an error in a change of 0.63 eV, where 0.5 was allowed and predicting no change gives 1.03", "least_change_taken_as_resolved": "0.65 eV"}}, "failed": {"barrier for electrons": "an error in a change of 1.63 eV, against a bar of 0.50 and 1.60 for predicting no change"}}, "known_limit": "Against 12 measured cases on GaN and SiC, ten of this method's conduction edges were within about 0.8 eV, as often high as low. MgO's was about 3 eV too low, and that of an oxide of Al and Ti 1.5 eV too high. So a change in the barrier for electrons between insulators was no better than predicting none. Where our DFT code holds a lanthanide's 4f shell in the core, it uses pslibrary's PAW files with an added f projector. That projector was set by agreement with VASP, so a repeat in VASP isn't wholly independent.", "caveats": ["The learned potential treated Sm as Y. DFT has Sm with its 4f shell in the core, so the edges leave out any 4f levels.", "By our own rule, a cell is partly crystallised if its cations' strongest Bragg peak is over half a perfect crystal's. Glassy ones have 0.15 to 0.4 of it, and some lie between.", "The hybrid's gaps of these glasses can miss those of real films by about 2 eV either way. Silica's is 9.9 eV against a measured 8.9 (Afanas'ev and Stesmans, 2000), and MgO's barriers on GaN are 2.3 eV for holes and 0.1 for electrons, against a measured 1.2 and 2.8 (Supardan and colleagues, 2019)."], "quench_ps": 14.1, "partly_crystallised": false, "density_g_cm3": 6.851, "optical_permittivity_zz": 4.567, "gap_ev": {"r2scan": 2.929, "hse06": 3.706, "dielectric_dependent_pbe0": 4.207, "dielectric_dependent_pbe0_with_vibrations": 3.917}, "cations": {"Nb": {"anions_around": 5.25, "median_bond_angstrom": 2.004}, "Sm": {"anions_around": 6.0, "median_bond_angstrom": 2.364}}, "largest_force_left_ev_angstrom": 0.048, "structure_from_learned_potential": {"lattice_angstrom": [[11.487, 0.0, 0.0], [0.0, 11.487, 0.0], [0.0, 0.0, 11.487]], "sites_fractional": [["N", 0.4561, 0.5085, 0.5167], ["Sm", 0.1888, 0.101, 0.8955], ["Sm", 0.3753, 0.3485, 0.4062], ["Sm", 0.4175, 0.2239, 0.1363], ["O", 0.5139, 0.8093, 0.048], ["O", 0.7363, 0.5767, 0.7113], ["Sm", 0.8072, 0.7454, 0.3592], ["Sm", 0.018, 0.9378, 0.1803], ["Sm", 0.3683, 0.3436, 0.8707], ["Sm", 0.5358, 0.6904, 0.622], ["O", 0.307, 0.3669, 0.0562], ["N", 0.8152, 0.4096, 0.0282], ["Sm", 0.1427, 0.4648, 0.0261], ["Sm", 0.6367, 0.5325, 0.8738], ["O", 0.5064, 0.654, 0.2549], ["O", 0.1947, 0.2493, 0.4944], ["O", 0.7645, 0.2374, 0.2227], ["O", 0.6783, 0.018, 0.9689], ["Sm", 0.3941, 0.9406, 0.1325], ["O", 0.3016, 0.0135, 0.7743], ["Sm", 0.7991, 0.2175, 0.4108], ["Nb", 0.9664, 0.9795, 0.4563], ["O", 0.4745, 0.4754, 0.7903], ["O", 0.2611, 0.6192, 0.0613], ["N", 0.3623, 0.7427, 0.5602], ["Sm", 0.601, 0.5237, 0.3804], ["O", 0.2117, 0.7316, 0.8089], ["O", 0.6646, 0.0934, 0.4684], ["N", 0.8637, 0.8602, 0.5232], ["Sm", 0.813, 0.7474, 0.6763], ["O", 0.7295, 0.5879, 0.2221], ["O", 0.7044, 0.8264, 0.2074], ["Sm", 0.8406, 0.4837, 0.5609], ["O", 0.9924, 0.2336, 0.9243], ["N", 0.9244, 0.109, 0.5479], ["O", 0.2125, 0.2437, 0.7607], ["Sm", 0.6571, 0.379, 0.1336], ["O", 0.8636, 0.0184, 0.3256], ["O", 0.9951, 0.6955, 0.6927], ["N", 0.5054, 0.3817, 0.2634], ["Sm", 0.7444, 0.0104, 0.6131], ["Sm", 0.2591, 0.8984, 0.3879], ["O", 0.9891, 0.8046, 0.3198], ["Sm", 0.2592, 0.8667, 0.6702], ["O", 0.6486, 0.8571, 0.6871], ["Nb", 0.6114, 0.7016, 0.1363], ["O", 0.8432, 0.8474, 0.84], ["O", 0.6972, 0.3539, 0.7895], ["Nb", 0.1679, 0.1805, 0.3396], ["O", 0.6986, 0.3812, 0.4905], ["O", 0.5247, 0.7019, 0.8184], ["Sm", 0.0437, 0.2562, 0.6097], ["N", 0.2689, 0.498, 0.3299], ["O", 0.0631, 0.9633, 0.88], ["O", 0.1147, 0.8988, 0.5412], ["O", 0.4785, 0.2236, 0.7609], ["N", 0.0376, 0.5295, 0.1773], ["O", 0.3227, 0.0946, 0.0298], ["Sm", 0.6275, 0.1863, 0.8691], ["N", 0.106, 0.0315, 0.3424], ["O", 0.9997, 0.5476, 0.9097], ["N", 0.1617, 0.5507, 0.5485], ["O", 0.5382, 0.0822, 0.1942], ["O", 0.6884, 0.661, 0.4911], ["Sm", 0.3396, 0.1501, 0.6441], ["Sm", 0.0289, 0.778, 0.8814], ["Sm", 0.4877, 0.0716, 0.3945], ["Sm", 0.9278, 0.2516, 0.1146], ["N", 0.9016, 0.0624, 0.0884], ["Sm", 0.1419, 0.6971, 0.1948], ["Sm", 0.8819, 0.374, 0.8542], ["O", 0.9234, 0.5929, 0.432], ["Sm", 0.1098, 0.5473, 0.7364], ["O", 0.5437, 0.2941, 0.0024], ["Sm", 0.8853, 0.036, 0.9], ["O", 0.4269, 0.9132, 0.3119], ["Sm", 0.0701, 0.4594, 0.3542], ["Sm", 0.3894, 0.5157, 0.1725], ["O", 0.4665, 0.2357, 0.5267], ["Sm", 0.8828, 0.5891, 0.078], ["N", 0.325, 0.171, 0.3029], ["O", 0.7739, 0.1174, 0.7652], ["O", 0.7162, 0.6871, 0.9933], ["O", 0.5388, 0.5525, 0.0464], ["O", 0.0775, 0.2805, 0.2404], ["O", 0.3498, 0.0049, 0.5261], ["Sm", 0.5586, 0.3659, 0.6374], ["O", 0.2023, 0.7174, 0.3782], ["O", 0.0018, 0.7674, 0.0696], ["O", 0.2149, 0.8807, 0.1782], ["Sm", 0.3571, 0.6397, 0.891], ["Sm", 0.0501, 0.7198, 0.5016], ["Nb", 0.3016, 0.6004, 0.4758], ["O", 0.9734, 0.4125, 0.6893], ["Sm", 0.6456, 0.8429, 0.8893], ["O", 0.9466, 0.3409, 0.4627], ["O", 0.2442, 0.4886, 0.8559], ["Sm", 0.7249, 0.0297, 0.1687]]}, "structure_after_r2scan": {"lattice_angstrom": [[11.626, -0.022, -0.386], [-0.022, 11.701, -0.157], [-0.386, -0.157, 11.931]], "sites_fractional": [["N", 0.4551, 0.5223, 0.5107], ["Sm", 0.1919, 0.1017, 0.8985], ["Sm", 0.378, 0.3502, 0.3989], ["Sm", 0.4187, 0.2119, 0.138], ["O", 0.4969, 0.7914, 0.0339], ["O", 0.7086, 0.5816, 0.6928], ["Sm", 0.7923, 0.7673, 0.3556], ["Sm", 0.0202, 0.933, 0.1905], ["Sm", 0.3746, 0.3433, 0.872], ["Sm", 0.5264, 0.7057, 0.6122], ["O", 0.3097, 0.3566, 0.0531], ["N", 0.8027, 0.4017, 0.0089], ["Sm", 0.1366, 0.4465, 0.0122], ["Sm", 0.6445, 0.5319, 0.8646], ["O", 0.5104, 0.6572, 0.2402], ["O", 0.2047, 0.2477, 0.4948], ["O", 0.7659, 0.2404, 0.218], ["O", 0.6848, 0.0205, 0.9616], ["Sm", 0.3953, 0.9217, 0.1445], ["O", 0.3027, 0.0194, 0.7748], ["Sm", 0.7967, 0.225, 0.4087], ["Nb", 0.9657, 0.9814, 0.4578], ["O", 0.4736, 0.4753, 0.7902], ["O", 0.2572, 0.6195, 0.0609], ["N", 0.3406, 0.7453, 0.5536], ["Sm", 0.6024, 0.5344, 0.381], ["O", 0.2086, 0.7256, 0.8083], ["O", 0.6721, 0.1066, 0.4863], ["N", 0.8638, 0.8735, 0.5268], ["Sm", 0.8004, 0.7514, 0.6645], ["O", 0.7217, 0.5828, 0.2027], ["O", 0.6934, 0.8265, 0.1879], ["Sm", 0.849, 0.4903, 0.5652], ["O", 0.0382, 0.2701, 0.9603], ["N", 0.9296, 0.1134, 0.5426], ["O", 0.2112, 0.244, 0.7571], ["Sm", 0.6584, 0.386, 0.1327], ["O", 0.856, 0.012, 0.3257], ["O", 0.9821, 0.68, 0.6829], ["N", 0.5062, 0.3828, 0.2628], ["Sm", 0.7643, 0.0303, 0.6262], ["Sm", 0.2649, 0.8859, 0.3996], ["O", 0.9776, 0.8106, 0.3287], ["Sm", 0.2499, 0.8637, 0.6821], ["O", 0.6535, 0.8794, 0.6917], ["Nb", 0.6073, 0.6929, 0.1228], ["O", 0.8428, 0.8336, 0.8434], ["O", 0.6998, 0.3581, 0.7792], ["Nb", 0.1742, 0.1706, 0.3498], ["O", 0.6992, 0.3905, 0.4884], ["O", 0.5155, 0.7114, 0.8026], ["Sm", 0.0551, 0.2592, 0.6059], ["N", 0.2677, 0.5041, 0.3267], ["O", 0.0688, 0.9558, 0.8793], ["O", 0.1094, 0.9019, 0.5473], ["O", 0.4877, 0.2268, 0.7602], ["N", 0.0328, 0.5097, 0.1683], ["O", 0.3221, 0.0726, 0.0376], ["Sm", 0.6399, 0.1977, 0.8735], ["N", 0.107, 0.0262, 0.3572], ["O", 0.9976, 0.5514, 0.9063], ["N", 0.1603, 0.5404, 0.5435], ["O", 0.5394, 0.0699, 0.2046], ["O", 0.6756, 0.6912, 0.4851], ["Sm", 0.3431, 0.1523, 0.6436], ["Sm", 0.0292, 0.7629, 0.8861], ["Sm", 0.4913, 0.0708, 0.4031], ["Sm", 0.9364, 0.2604, 0.1223], ["N", 0.9123, 0.0682, 0.092], ["Sm", 0.1438, 0.6841, 0.1924], ["Sm", 0.8901, 0.3464, 0.8475], ["O", 0.9021, 0.6, 0.4267], ["Sm", 0.1177, 0.5454, 0.732], ["O", 0.5414, 0.2842, 0.0043], ["Sm", 0.8876, 0.0183, 0.9107], ["O", 0.4332, 0.9039, 0.3257], ["Sm", 0.0661, 0.4577, 0.3516], ["Sm", 0.3854, 0.5127, 0.1694], ["O", 0.4667, 0.2418, 0.5288], ["Sm", 0.8807, 0.5837, 0.0675], ["N", 0.3243, 0.1664, 0.3027], ["O", 0.8193, 0.1505, 0.7905], ["O", 0.7089, 0.685, 0.9882], ["O", 0.5273, 0.5513, 0.0328], ["O", 0.0759, 0.2729, 0.2666], ["O", 0.3604, 0.0057, 0.5284], ["Sm", 0.5612, 0.3782, 0.635], ["O", 0.1848, 0.7058, 0.3799], ["O", 0.9998, 0.7624, 0.0728], ["O", 0.2151, 0.8715, 0.1947], ["Sm", 0.369, 0.6435, 0.9024], ["Sm", 0.0418, 0.7201, 0.5002], ["Nb", 0.2921, 0.5969, 0.4745], ["O", 0.9761, 0.4072, 0.6943], ["Sm", 0.6413, 0.8414, 0.8858], ["O", 0.9453, 0.3488, 0.4655], ["O", 0.2493, 0.4889, 0.8617], ["Sm", 0.7269, 0.0345, 0.1637]]}, "run_times": ["r²SCAN and HSE06 on the channel's crystal in our DFT code (4 atoms): 11 s on 16 vCPUs (Intel Xeon).", "melt, quench and vibrations of the glass with PET-MAD, 6 runs (98 atoms): 893 to 1,673 s each on 4 vCPUs (Intel Xeon).", "r²SCAN relaxation of the glass in our DFT code, 6 runs (98 atoms): 257 to 866 s each on 16 vCPUs (AMD EPYC, Intel Xeon).", "levels of the glass in our DFT code, once with HSE06 and twice with dielectric-dependent PBE0, 6 runs (98 atoms): 407 to 1,509 s each on 16 vCPUs (Intel Xeon).", "melt and quench of the insulator on the channel with PET-MAD, 10 runs (279 atoms): 781 to 1,547 s each on 16 vCPUs (AMD EPYC, Intel Xeon).", "r²SCAN relaxation of the stack in our DFT code, 10 runs (369 atoms): 558 to 919 s each on 16 vCPUs (AMD EPYC, Intel Xeon)."]}